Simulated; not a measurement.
{"formula": "Ba2GaGeN", "space_group": "P2_1/m", "property": "vacancy", "of": {"defect": "Ge vacancy", "charge": 0}, "method": {"name": "r²SCAN+rVV10 supercell, relaxed in a fixed cell", "program": "dft", "known_error": "In 25 pure metals the vacancy's energy was 0.3 eV from the measured one on average and up to 1.1 eV off, and five vacancies other than O's in compounds with a gap were 0.2 to 1.1 eV too low; no alloy or metallic compound was checked, and of magnetic compounds only two oxides, whose O vacancies were 0.3 and 0.9 eV too high."}, "notes": ["It is in a supercell of 60 atoms that repeats every 11.1 Å.", "In the compound the chemical potential of Ge is at most its element's, and wherever it is lower, the vacancy costs less by as much.", "This functional tends to spread electrons that may really be localised, with a distortion and a deep level, and no starting structure was made to localise a single one.", "Only the neutral defect was calculated, though in a crystal with a gap a charged one may cost less."], "caution": "The crystal's structure or ground state is in some doubt; see the notes after the results.", "values": {"formation_energy_with_its_atom_put_in_its_element_eV": 1.98, "the_same_with_no_atom_moved_eV": 2.13, "element_as": "Ge (space group Fd-3m)", "change_of_net_moment_muB": null}, "structure": {"cell": {"a": 7.246, "b": 4.184, "c": 9.265, "beta": 108.86}, "sites": [["Ba", "2e", 0.1887, 0.25, 0.3819], ["Ba", "2e", 0.2033, 0.25, 0.9609], ["Ga", "2e", 0.5398, 0.25, 0.754], ["Ge", "2e", 0.6575, 0.25, 0.297], ["N", "2e", 0.8146, 0.25, 0.8281]], "relaxed_in": "r²SCAN+rVV10", "starting_structure": "a measured one from the Crystallography Open Database"}, "ground_state": {"method": "r²SCAN+rVV10", "program": "dft", "energy_above_hull_meV_per_atom": 0, "magnetic_order": "none"}, "notes_on_the_results": {"notes": ["Relaxing moves the nearest atoms: 2 Ga by 0.01 Å inwards on average.", "It has no moment. A state with 0.9 μB lies 0.02 eV lower in this cell. It was set aside, since it lies higher once each has its estimated correction for band filling. That estimate is rough for such a vacancy, so its moment is unsure. The crystal's gap in r²SCAN+rVV10 is 0.10 eV, and the vacancy leaves 2.0 electrons in the conduction band or near it. Electrons or holes crowd the band of so small a cell, and an estimate of that, 0.36 eV, has been taken off the energy. Even so, the vacancy's energy can lie 0.5 eV from a lone one's.", "A learned potential (PET-OMat) gave DFT its first guess, and found no other low minimum by pushing the atoms around this vacancy.", "The remaining notes are on the crystal's structure and ground state.", "In r²SCAN+rVV10, a gap as narrow as this crystal's is often half the real one, or less."]}, "run_times": {"this_property": ["The learned potential PET-OMat, relaxations of a supercell with a vacancy (59 atoms, 1 defect position): 31 s on 16 vCPUs (AMD EPYC).", "r²SCAN+rVV10 relaxation in a fixed cell, 3 runs (8 k-points): from 65 s (59 atoms, spin-polarised, 6 steps) to 77 s (59 atoms, 7 steps) on 16 vCPUs, summing to 3.6 min.", "r²SCAN+rVV10 single point, 5 runs: from 18 s (10 atoms, 216 k-points) to 2.1 min (59 atoms, 8 k-points, spin-polarised) on 16 vCPUs (Intel Xeon), summing to 6.7 min.", "r²SCAN+rVV10 single point (10 atoms, 48 k-points): 23 s on 4 vCPUs (Intel Xeon).", "Together these used 2.9 vCPU-hours.", "Its runs, timed or not, include those on the perfect crystal, but not any shared ones behind its element's energy."]}}